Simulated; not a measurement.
{"formula": "C5H6N2O2S", "space_group": "P-1", "property": "effective masses", "method": {"name": "r²SCAN+rVV10 without spin–orbit coupling or phonons, as the bare bands' conductivity masses, averaged over each edge's carriers at 300 K", "program": "The DFT code and BoltzTraP2 26.3.1"}, "notes": ["A carrier's mass is the harmonic mean over directions.", "The distance to the next band is the least at one k-point, among the states within 0.1 eV of the edge.", "Coordinates of k are in the reciprocal axes of the conventional cell.", "The remaining notes are on the crystal's structure and ground state.", "In a crystal of molecules, the gap in r²SCAN+rVV10 was typically 35 to 45% narrower than by G₀W₀ in our tests."], "caution": "Some of these results are doubtful; see the notes after them.", "structure": {"cell": {"a": 4.88, "b": 5.576, "c": 12.061, "alpha": 100.46, "beta": 98.18, "gamma": 94.62}, "sites": [["C", "2i", 0.0211, 0.272, 0.1245], ["C", "2i", 0.0409, 0.6563, 0.7575], ["C", "2i", 0.323, 0.6925, 0.6077], ["C", "2i", 0.3989, 0.016, 0.7674], ["C", "2i", 0.4297, 0.1336, 0.3965], ["H", "2i", 0.1098, 0.0974, 0.1127], ["H", "2i", 0.1675, 0.417, 0.1103], ["H", "2i", 0.1687, 0.7542, 0.9384], ["H", "2i", 0.1564, 0.6998, 0.5377], ["H", "2i", 0.276, 0.789, 0.2888], ["H", "2i", 0.3698, 0.5031, 0.6018], ["O", "2i", 0.0785, 0.5267, 0.3097], ["O", "2i", 0.2768, 0.1454, 0.4677], ["N", "2i", 0.2442, 0.7923, 0.7183], ["N", "2i", 0.4077, 0.9492, 0.3015], ["S", "2i", 0.3703, 0.2132, 0.8835]], "relaxed_in": "r²SCAN+rVV10", "starting_structure": "a measured one from the Crystallography Open Database"}, "values": {"electron_mass_mₑ": 2.6, "electron_masses_by_direction_mₑ": {"at 11° from [10−1]": 1.4, "at 32° from the normal to the bc plane": 3.1, "at 6° from b": 8.7}, "electron_density_of_states_mass_mₑ": 4.6, "effective_density_of_conduction_states_at_300_K_per_cm3": 2.5e+20, "conduction_bottom_at": "near k = (0.41, 0.25, −0.16)", "distance_to_the_next_conduction_band_eV": 0.07, "hole_mass_mₑ": 3.2, "hole_masses_by_direction_mₑ": {"at 4° from [110]": 1.3, "at 7° from [1−1−1]": 5.9, "at 28° from [1−10]": 42}, "hole_density_of_states_mass_mₑ": 5.4, "effective_density_of_valence_states_at_300_K_per_cm3": 3.1e+20, "valence_top_at": "Γ", "distance_to_the_next_valence_band_eV": 0.01}, "ground_state": {"method": "r²SCAN+rVV10", "program": "dft", "energy_above_hull_meV_per_atom": 174, "magnetic_order": "none"}, "notes_on_the_results": {"on_the_method": {"known_error": "We have no test on crystals of molecules or on bands as narrow as its holes', whose masses depend strongly on the functional, and whose real carriers often hop as small polarons."}}, "run_times": {"this_property": ["r²SCAN+rVV10 single point with band energies, 6 runs (32 atoms, 32 k-points): from 5 s (bands at 1 k-point) to 44 s (bands at 320 k-points) on 16 vCPUs (Intel Xeon), summing to 1.9 min.", "BoltzTraP2, band interpolation and Boltzmann transport (32 atoms, 4 bands, 616 irreducible k-points): 7 s on 4 vCPUs (AMD EPYC).", "Together these used 31 vCPU-minutes."]}}